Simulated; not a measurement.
{"formula": "Sc8Al", "space_group": "I4/mmm", "property": "magnetic moments under pressure", "method": {"name": "r²SCAN, from cells of slightly less and more volume with the shape and atoms relaxed, at 0 K", "program": "dft", "known_error": "In our tests of r²SCAN on three strongly magnetic metals, the net moment's fall with pressure was within 12% of the measured one in two of them, but three times too small in YFe₂, and in 29 crystals whose d ln m/d ln V was 1 or more, another meta-GGA found no magnetic order in half, and typically differed by a factor of two in the rest."}, "notes": ["The remaining notes are on the crystal's structure and ground state.", "r²SCAN can give a metal moments that are too large, or that the real one lacks, and can choose the wrong order."], "caution": "The crystal's structure or ground state is in some doubt; see the notes after the results.", "structure": {"cell": {"a": 9.778, "c": 4.48}, "sites": [["Sc", "8h", 0.3423, 0.3423, 0], ["Sc", "8i", 0.3267, 0, 0], ["Al", "2a", 0, 0, 0]], "relaxed_in": "r²SCAN", "starting_structure": "a calculated one from the Alexandria database"}, "values": {"log_moment_slope_with_log_volume": 0.97, "hydrostatic_bulk_modulus_GPa": 59.3}, "ground_state": {"method": "r²SCAN", "program": "dft", "energy_above_hull_meV_per_atom": 79, "magnetic_order": "antiferromagnetic", "kind_of_order_is_decided_in_this_method": false}, "notes_on_the_results": {"notes": ["With 2% less and more volume (steps of 0.02 in ln V), and the shape and atoms relaxed, in the same magnetic order, the pressure changes by +1.23 and −1.15 GPa, which is a bulk modulus of 59.3 GPa. Each 1% of volume changes a by 0.33% and c by 0.33%.", "The integral of the spin density's size, which is 0.49 μB per atom, changes by −1.94% when squeezed and by +1.93% when stretched, so d ln m/d ln V is 0.97.", "The remaining notes are on the crystal's structure and ground state.", "The magnetic order is undecided, since the lowest states are too close to rank with confidence."]}, "run_times": {"this_property": ["r²SCAN relaxation in a fixed cell, 5 runs (18 atoms, 275 k-points, spin-polarised): from 25 s (2 steps) to 34 s (3 steps) on 16 vCPUs (AMD EPYC), summing to 2.5 min."]}}